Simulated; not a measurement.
{"formula": "RuVCl6", "space_group": "P31m", "property": "refractive index and optical absorption", "method": {"name": "r²SCAN+U+rVV10 by independent particles, moved to HSE06's gap, without excitons, local fields, phonons or spin–orbit coupling", "program": "dft", "known_error": "We have no test on magnets, and in our tests on 54 other crystals with direct gaps over 1.2 eV, it missed the refractive index measured below the gap by 3% on average."}, "notes": ["HSE06 can hold up moments and open a false gap in a compound that is really a metal, as many with one d electron or a mixed valence are.", "The onsets share the error of HSE06's gap. In our tests on 44 magnetic insulators of 3d metals, HSE06 missed the measured gap, mostly an edge of absorption, by 0.7 eV on average, and was usually too wide.", "The remaining notes are on the crystal's structure and ground state.", "r²SCAN+U+rVV10 can choose the wrong magnetic order, or give one to a crystal that really has none."], "caution": "Some of these results are doubtful; see the notes after them.", "structure": {"cell": {"a": 6.096, "c": 5.779}, "sites": [["Ru", "1a", 0, 0, 0], ["V", "1a", 0, 0, 0.4863], ["Cl", "3c", 0.3056, 0, 0.7496], ["Cl", "3c", 0.6883, 0, 0.2403]], "relaxed_in": "r²SCAN+U+rVV10 (U = 1 eV on V)", "starting_structure": "a guess, made by putting other elements into another crystal's structure, and relaxing or resizing it with learned potentials"}, "values": {"refractive_index_at_long_wavelengths": 2.22, "electronic_permittivity": 4.99, "refractive_index_at_589_nm": 2.66, "refractive_index_at_589_nm_by_polarisation": {"across c": 2.14, "along c": 3.61}, "birefringence_at_long_wavelengths": 0.593, "birefringence_at_589_nm": 1.598, "abbe_number": null, "onset_of_direct_absorption_at_1_per_μm_eV": 1.72, "onset_above_band_gap_eV": 0.13, "onset_of_direct_absorption_at_10_per_μm_eV": 2.12, "direct_absorption_at_589_nm_per_μm": 8.8, "efficiency_of_an_ideal_solar_cell_0.5_μm_thick_by_direct_absorption_percent": 25.7}, "ground_state": {"method": "r²SCAN+U+rVV10", "program": "dft", "energy_above_hull_meV_per_atom": 13, "magnetic_order": "ferrimagnetic", "kind_of_order_is_decided_in_this_method": false}, "notes_on_the_results": {"notes": ["Every transition is moved up by 1.43 eV, which makes the least direct gap 1.59 eV, as in HSE06. That is also its band gap.", "The transition across r²SCAN+U+rVV10's least direct gap, at M, is forbidden or nearly so: its Kane energy 2|p|²/m is under 0.01 eV. No transition at that point up to 3.0 eV higher has a mean Kane energy of 1 eV.", "Some polarisation reaches 1 per μm at 1.66 eV, and at 1.98 eV all of them do, a spread of 0.33 eV. By axis, it is first reached at 1.68 eV across c and 1.98 eV along c.", "Up to 9 eV, the mean ε₂, smoothed by 0.1 eV, has peaks of 7.1 at 2.4 eV, 2.3 at 4.6 eV, 5.8 at 7.1 eV and 2.2 at 8.7 eV.", "Light of 589 nm lies above the direct gap, so the index there is the real part of a complex one, which we haven't tested and which can change fast with the wavelength. The mean index doesn't rise from 656 nm to 486, where it is 2.55 and 2.03, so it has no Abbe number.", "The mean indices, the absorption, its onsets and the efficiency are from n and k averaged over the three principal polarisations, whose permittivities are the eigenvalues of the complex tensor. The electronic permittivity is the mean of those eigenvalues in the static limit, and so needn't be the mean index squared. At 589 nm the three polarisations have indices of 2.01, 2.35 and 3.61, and coefficients 4πk/λ of 1.6, 23 and 2.1 per μm. The calculated state has less symmetry than the space group, so the principal polarisations aren't those that the space group singles out, and this spectrum is that of one domain. A figure across c is from ε averaged over that plane. The onsets that are given for single polarisations are for linear ones, which needn't be these. Where the polarisations differ much, a real film or powder can be far from their mean, depending on its grains' size and orientation.", "Sunlight (AM1.5G) offers 25.8 mA/cm² above the band gap of 1.59 eV, of which a film 500 nm thick on a mirror, with no reflection at its front, absorbs 21.7. With only the radiative loss of a perfect absorber with that gap, a film's efficiency would be 25.7%. That is as uncertain as the absorption near the edge.", "The shift exceeds the gap that it corrects, so the strength of the absorption near the edge is uncertain. Where that absorption is strong, the index is uncertain too, even at long wavelengths. In a magnet one shift for all transitions is crude, and those within an ion's own shell, which colour many such crystals, are missing. Its magnetic order, with its orbitals, has less symmetry than the given structure, and so adds to any difference between polarisations. Domains, or warmth, would average that part out. Local fields would lower the index and the absorption most for light polarised perpendicular to its chains.", "The order of its spins splits polarisations that the given structure makes alike, so the spread of the onsets is unsure, and the birefringence may owe something to that order.", "The remaining notes are on the crystal's structure and ground state.", "The magnetic order is undecided, since the lowest states are too close to rank with confidence.", "The gap depends on the order: in r²SCAN+U+rVV10 and on the same k-points, another state, with opposed spins and no net moment, has a gap that is 0.19 eV wider.", "In its magnetic order, a distortion strains the crystal by up to 0.4% and shifts atoms by up to 0.03 Å, which is averaged out in the structure that is given.", "The crystal has moments on Ru, which has no U, and in our tests on such compounds so narrow a gap in r²SCAN+U+rVV10 was typically a seventh of HSE06's.", "The ground state leaves out spin–orbit coupling, which is strong on Ru, and can change or remove the moments, and with them the order and any gap."]}, "run_times": {"this_property": ["HSE06 single point with band energies (8 atoms, 36 k-points, bands at 6 k-points, spin-polarised): 36 s on 16 vCPUs (AMD EPYC).", "r²SCAN+U+rVV10 single point with independent-particle optics (8 atoms, 252 k-points, 81 bands, k·p interpolation between the k-points, spin-polarised): 44 s on 16 vCPUs (AMD EPYC).", "r²SCAN+U+rVV10 single point with independent-particle optics (8 atoms, 252 k-points, 1 k-point for the optics, 21 empty bands, spin-polarised): 49 s on 16 vCPUs (AMD EPYC).", "Together these used 34 vCPU-minutes."]}}